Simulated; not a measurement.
{"step": "Al(C2H5)(acac)* → Al(acac)* + C2H5*", "abbreviations": {"acac": "acetylacetonate, C5H7O2"}, "face": "NiAl(110)", "about": "Part of a network of reactions for the thermal atomic layer deposition of NiAl on itself. The slab was cut from the crystal at rev-vdW-DF2's lattice (a = 2.881 Å), and is 6.2 Å thick, with its lowest 50% of atoms held and Al and Ni outermost. In rev-vdW-DF2 it had the lowest surface energy of 8 endings of 5 low-index faces that aren't polar, each in its smallest cell, at chemical potentials midway between those of the film's equilibria with its two neighbouring solids. In rev-vdW-DF2's tests of this slab with Cl, CO and an adatom, a finer k-mesh than the energies' moved an energy of adsorption by up to 0.02 eV (1.2%), a wider cell (where the site was the same) by 0.01 eV (1.1%), and more held layers by 0.04 eV (2.9%), where the percentages are of those energies' mean size.", "method": "Plane-wave PAW DFT in our DFT code. rev-vdW-DF2 made the structures and vibrations, from starts that learned potentials proposed, and r²SCAN+rVV10, optB88-vdW and RPBE are single points on those structures. optB88-vdW is close kin to rev-vdW-DF2, so their agreement shows little, and RPBE has no dispersion, so it binds large fragments too weakly. A star marks what is adsorbed. Each fragment is alone in its cell on a clean face, where a film that grows is crowded and rough. Energies are electronic, with no zero-point energy unless they say so. The slab is Al56Ni56, with its lowest 56 atoms held, in a cell of 1.64 nm² by 25 Å, with a dipole correction. Its k-mesh is 2×2 shifted for structures and 3×3 for energies, which are extrapolated from a Gaussian smearing of 0.2 eV. Each energy had a search for lower electronic states. rev-vdW-DF2's also tested for a magnet, and the other methods have spin only where it found one. Wavenumbers are with the slab held still, so by the reduced mass the stretch of a bond to one of its atoms is too low, by up to about half where that atom is much the lighter. Reactants and products are each at their lowest found, and apart, from runs that aren't among those timed here. Atoms count as bonded within 1.22 times the sum of their covalent radii plus 0.1 Å, and hollows of different stacking aren't told apart.", "search": "The learned potential PET-MAD began 18 scans and 40 guesses with the bonds half made, and refined the lowest, which it also tried at 24 other places. Another learned potential climbed from 32 copies of the lowest tops. DFT tried 5 of the lowest paths, and a lower one may exist. Moves between sites and conformers are taken to be faster than the step. One calculator jumped between all these structures, which is the likely cause of any warning on its trajectory's energy.", "known_errors": ["Against 15 barriers of small molecules on Ru, Rh, Ir and NiAl, derived from measurements (three are those of functionals that match molecular beams, one of them RPBE), the mean absolute error was 0.41 eV (46% of the mean size) in rev-vdW-DF2, 0.50 (55%) in r²SCAN+rVV10, 0.35 (39%) in optB88-vdW and 0.16 (18%) in RPBE. On average rev-vdW-DF2 put the 7 from the gas 0.56 eV (77%) too low, the 5 splittings on the surface 0.29 eV (31%) too low and the 3 recombinations 0.28 eV (22%) too high. In rev-vdW-DF2, 29 differences between them of over 0.2 eV (0.87 on average) were 58% off, and 86% had the right sign. So rev-vdW-DF2 missed our pass mark (0.2 eV and 25%, with differences under 50% off and 85% right in sign). RPBE met it. Trends between faces are barely tested. No measured case had a halogen, a precursor or a large ligand, or was on Mo or a silicide.", "In all 26 whole reactions that were checked against tabulated enthalpies (of metal halides, carbonyls and RuO₄), all four methods put the way from the gaseous precursor to the film too far uphill, by a mean 1.6 to 1.9 eV a molecule (47% to 57% of the mean size). Their spread doesn't show this error, and how it's shared among the steps is unknown.", "A random 162 steps were searched again on PET-MAD alone, about three times as hard and from another seed. In rev-vdW-DF2 its top was over 0.1 eV lower (about 14% of a typical barrier) in 24, and that much higher in 11. Only 10 of the lower ones were converged saddles that lead to the products, and those were at most 0.5 eV lower.", "As a test of the program alone, VASP made r²SCAN+rVV10 single points on the same structures for 1099 steps of smaller fragments without spin. Its barriers differed from our DFT code's by a mean 0.004 eV (0.6% of their mean size), and by at most 0.03."], "outcome": "The top is a saddle that was converged on DFT's forces, with a negative curvature along its mode. DFT relaxations from its two sides gave the structures before and after it. Those could stop at 0.05 eV/Å, so either may be a shelf and no true minimum.", "top_above_the_reactants_eV": {"rev-vdW-DF2": 0.83, "r²SCAN+rVV10": 0.82, "optB88-vdW": 0.86, "RPBE": 0.69, "range": "0.17 eV, 21% of their mean size (0.04 eV without RPBE)"}, "reaction_energy_eV": {"rev-vdW-DF2": 0.6, "r²SCAN+rVV10": 0.59, "optB88-vdW": 0.64, "RPBE": 0.46, "range": "0.18 eV, 31% of their mean size (0.05 eV without RPBE)", "signs": "agree"}, "rates": {"about": "By transition-state theory, at kT/h over the highest in free energy of the top and the two sides, with no tunnelling, diffusion or count of equivalent paths. Where two fragments meet, a constant is per site, and is to be multiplied by both coverages. The adsorbate's atoms vibrate harmonically on a rigid slab, with imaginary modes and those under 50 cm⁻¹ raised to that, which understates the entropy of what is loosely bound.", "°C": [200, 300, 400], "forward": {"rev-vdW-DF2_zero_point_change_to_the_top_eV": -0.01, "rev-vdW-DF2_prefactor_over_the_top_at_300_°C_per_s": "1.6e+12", "log10_rate_constant_per_s": {"rev-vdW-DF2": [3.5, 5.0, 6.1], "r²SCAN+rVV10": [3.6, 5.1, 6.2], "optB88-vdW": [3.2, 4.8, 5.9], "RPBE": [4.9, 6.2, 7.1], "range": [1.7, 1.4, 1.2], "range_without_RPBE": [0.4, 0.3, 0.3]}}, "backward": {"rev-vdW-DF2_zero_point_change_to_the_top_eV": 0.0, "rev-vdW-DF2_prefactor_over_the_top_at_300_°C_per_s": "1.3e+12", "log10_rate_constant_per_s": {"rev-vdW-DF2": [9.7, 10.1, 10.4], "r²SCAN+rVV10": [9.7, 10.2, 10.4], "optB88-vdW": [9.7, 10.2, 10.5], "RPBE": [9.7, 10.1, 10.4], "range": [0.0, 0.1, 0.1], "range_without_RPBE": [0.0, 0.1, 0.1]}}}, "in_rev-vdW-DF2": {"apart": {"Al(C2H5)(acac)*": "Al to 1 Al and 1 Ni", "Al(acac)*": "Al to 2 Al and 2 Ni", "C2H5*": "C to 1 Al"}, "along_the_path": {"before": {"eV_against_the_top_on_the_structures_mesh": -0.81, "parting_Al1–C2_Å": 1.99, "bonded": "Al to 1 Ni"}, "top": {"eV_against_the_top_on_the_structures_mesh": 0.0, "parting_Al1–C2_Å": 2.84, "bonded": "Al to 3 Al and 1 Ni; C to 1 Al"}, "after": {"eV_against_the_top_on_the_structures_mesh": -0.36, "parting_Al1–C2_Å": 3.96, "bonded": "Al to 2 Al and 2 Ni; C to 1 Al"}}, "at_the_top": {"bonds_to_the_slab_Å": {"Al1–Ni(s)": [2.21], "Al1–Al(s)": [3.04, 3.09, 3.16], "C2–Al(s)": [2.09]}, "own_bonds_Å": {"C2–C5": 1.53, "C9–C13": 1.49, "Al1–O14": 1.82, "C13–O14": 1.3, "C13–C15": 1.4, "C15–C17": 1.4, "C17–C18": 1.49, "Al1–O22": 1.81, "C17–O22": 1.3}, "bader_charge_e": 0.4, "bader_charges_e": {"Al1": 2.06, "C2": -0.61, "C5": 0.02, "C9": 0.02, "C13": 0.72, "O14": -1.32, "C15": -0.04, "C17": 0.72, "C18": 0.02, "O22": -1.31}, "work_function_eV": {"clean": 4.87, "with_it": 3.47}, "d_band_centre_of_the_bonded_atoms_when_clean_eV": -1.54, "largest_move_of_a_slab_atom_Å": 0.37, "wavenumbers_cm-1": "81i 28 31 43 67 69 93 106 118 125 136 151 166 195 222 240 267 355 380 390 414 531 535 538 613 644 688 791 851 923 932 941 978 1003 1008 1014 1016 1138 1171 1174 1286 1338 1348 1351 1360 1395 1412 1415 1415 1430 1433 1440 1481 1527 2850 2898 2929 2948 2952 2955 2976 3000 3003 3060 3060 3126", "structure_Å": "Al1 0.00 0.00 1.96; C2 0.18 2.79 2.45; H3 -0.38 2.01 3.01; H4 -0.50 3.66 2.54; C5 1.51 3.07 3.15; H6 1.95 4.01 2.78; H7 1.39 3.18 4.24; H8 2.25 2.28 2.96; C9 -2.79 -0.43 4.97; H10 -2.75 -0.54 6.06; H11 -3.38 0.47 4.71; H12 -3.32 -1.29 4.52; C13 -1.44 -0.32 4.35; O14 -1.44 -0.23 3.05; C15 -0.26 -0.33 5.11; H16 -0.35 -0.40 6.19; C17 1.02 -0.28 4.55; C18 2.25 -0.32 5.40; H19 2.02 -0.39 6.47; H20 2.87 -1.17 5.09; H21 2.84 0.59 5.21; O22 1.24 -0.20 3.27; Al(s) 0.25 2.58 0.37; Al(s) -2.12 0.94 -0.08; Al(s) 0.28 -2.43 -0.03; Ni(s) 0.27 0.07 -0.23"}}, "notes": ["Whatever has over nine atoms other than H is in a wider cell than the rest. Each energy is taken against its own cell's clean slab."], "run_times": ["a search for a fragment's poses with the learned potential PET-MAD (134 atoms): 1,159 s on 16 vCPUs (AMD EPYC).", "a search for a step's saddles with the learned potential PET-MAD (134 atoms): 3,052 s on 16 vCPUs (AMD EPYC).", "rev-vdW-DF2 search for a saddle and its ends in our DFT code, with the learned potential PET-MAD choosing the steps, 2 runs (134 atoms): 2,397 to 7,469 s each on 16 vCPUs (Intel Xeon).", "rev-vdW-DF2 relaxation of a slab in our DFT code (112 atoms): 39 s on 16 vCPUs (AMD EPYC).", "rev-vdW-DF2 single point on a slab in our DFT code, with a search for lower electronic states, 3 runs (112 to 134 atoms): 30 to 1,222 s each on 16 vCPUs (AMD EPYC, Intel Xeon).", "r²SCAN+rVV10 single point on a slab in our DFT code, with a search for lower electronic states, 2 runs (112 to 134 atoms): 181 to 235 s each on 16 vCPUs (AMD EPYC).", "optB88-vdW single point on a slab in our DFT code, with a search for lower electronic states, 2 runs (112 to 134 atoms): 49 to 172 s each on 16 vCPUs (AMD EPYC, Intel Xeon).", "RPBE single point on a slab in our DFT code, with a search for lower electronic states, 2 runs (112 to 134 atoms): 39 to 242 s each on 16 vCPUs (AMD EPYC, Intel Xeon).", "searches for saddles and their ends with a learned potential, and not DFT (134 atoms): 33 s on one shared H100.", "rev-vdW-DF2 force constants of an adsorbate by finite differences in our DFT code, 4 runs (134 atoms): 736 to 2,553 s each on 16 vCPUs (AMD EPYC, Intel Xeon)."]}